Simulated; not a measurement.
{"formula": "Na2LiUO4", "space_group": "I4/mmm", "property": "effective masses", "method": {"name": "r²SCAN+U without spin–orbit coupling or phonons, as the bare bands' conductivity masses, averaged over each edge's carriers at 300 K", "program": "The DFT code and BoltzTraP2 26.3.1"}, "notes": ["A carrier's mass is the harmonic mean over directions.", "The distance to the next band is the least at one k-point, among the states within 0.1 eV of the edge.", "The masses are averaged over magnetic domains.", "The moments are held in their order, which a real crystal may have lost at 300 K. Another order, even of nearly the same energy, can halve or double a heavy mass.", "Values are capped at 50 mₑ. A heavier mass is only rough, and the interpolation's noise can make it far too light.", "These masses can depend strongly on the U, and with the same U two codes differed by a quarter in one of our tests. Real carriers in such a crystal may hop as small polarons, which are left out.", "In reality an actinide's 5f bands are much changed by spin–orbit coupling and by correlation, which are left out, so the figures for any edge that is made of them are only a rough guide.", "The remaining notes are on the crystal's structure and ground state.", "The ground state's moments on uranium are the spins alone, without the orbital moments that spin–orbit coupling brings. The real moments on uranium, and their order, may be quite different, or they may vanish.", "In our tests on UO₂, CeO₂ and CeF₃, the gap in r²SCAN+U was about 1 to 3 eV too narrow (against the measured gaps in Chen and Kaltsoyannis, J. Phys. Chem. C 126, 11426, 2022; Lukens et al., Chemical Science, 2023; and Itoh et al., Journal of Luminescence, 2009).", "With spin–orbit coupling a gap in r²SCAN+U is usually too narrow, so it needn't be nearer the real one than the gap without.", "r²SCAN+U can choose the wrong magnetic order, or give one to a crystal that really has none."], "caution": "Some of these results are doubtful; see the notes after them.", "values": {"electron_mass_mₑ": 2.8, "electron_masses_by_direction_mₑ": {"in the ab plane": 1.9, "along c": "over 50"}, "electron_density_of_states_mass_mₑ": 8.8, "effective_density_of_conduction_states_at_300_K_per_cm3": 6.5e+20, "distance_to_the_next_conduction_band_of_its_spin_eV": 0.0, "hole_mass_mₑ": "over 50", "hole_masses_by_direction_mₑ": {"in the ab plane": "over 50", "along c": "over 50"}, "hole_density_of_states_mass_mₑ": 44, "effective_density_of_valence_states_at_300_K_per_cm3": 7.2e+21, "distance_to_the_next_valence_band_of_its_spin_eV": 1.07}, "structure": {"cell": {"a": 4.528, "c": 10.124}, "sites": [["Na", "4d", 0, 0.5, 0.25], ["Li", "2a", 0, 0, 0], ["U", "2b", 0, 0, 0.5], ["O", "4c", 0, 0.5, 0], ["O", "4e", 0, 0, 0.3026]], "relaxed_in": "r²SCAN+U (U = 1 eV on uranium)", "starting_structure": "a calculated one, made by putting other elements into a structure from the Materials Project or the Crystallography Open Database and relaxing it with the learned potential PET-OMat"}, "ground_state": {"method": "r²SCAN+U", "program": "dft", "energy_above_hull_meV_per_atom": 24, "magnetic_order": "antiferromagnetic"}, "notes_on_the_results": {"notes": ["Electrons: 1.88 mₑ in the ab plane and 1200 along c, with a harmonic mean of 2.82. Their density-of-states mass, with all bands and valleys, is 8.78 mₑ. At the edge's own wavevector, the next band of its spin lies 0.01 eV higher. Among the states within 0.1 eV of the edge, that vertical distance falls to zero.", "Holes: 600 mₑ in the ab plane and 1400 along c, with a harmonic mean of 740. Their density-of-states mass, with all bands and valleys, is 43.6 mₑ. At the edge's own wavevector, the next band of its spin lies 1.38 eV lower. Among the states within 0.1 eV of the edge, that vertical distance falls to about 1.07 eV.", "The magnetic cell is twice as large as the crystal's primitive cell. That folds the bands, so the next band can be the same one, brought from another wavevector."], "on_the_method": {"known_error": "We have no test on magnets or on bands as narrow as its holes', whose masses depend strongly on the functional and the U, and whose real carriers often hop as small polarons."}}, "run_times": {"this_property": ["r²SCAN+U single point with band energies, 6 runs (16 atoms, 216 k-points, spin-polarised): from 24 s (bands at 2 k-points) to 72 s (bands at 254 k-points) on 16 vCPUs (Intel Xeon), summing to 4.9 min.", "BoltzTraP2, band interpolation and Boltzmann transport (16 atoms, 8 bands, 465 irreducible k-points): 6 s on 4 vCPUs (AMD EPYC).", "Together these used 79 vCPU-minutes."]}}